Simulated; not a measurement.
{"formula": "C14H15N3O3", "space_group": "P-1", "property": "effective masses", "method": {"name": "r²SCAN+rVV10 without spin–orbit coupling or phonons, as the bare bands' conductivity masses, averaged over each edge's carriers at 300 K", "program": "The DFT code and BoltzTraP2 26.3.1"}, "notes": ["A carrier's mass is the harmonic mean over directions.", "The distance to the next band is the least at one k-point, among the states within 0.1 eV of the edge.", "Values are capped at 50 mₑ. A heavier mass is only rough, and the interpolation's noise can make it far too light.", "Coordinates of k are in the reciprocal axes of the conventional cell.", "The remaining notes are on the crystal's structure and ground state.", "In a crystal of molecules, the gap in r²SCAN+rVV10 was typically 35 to 45% narrower than by G₀W₀ in our tests."], "caution": "Some of these results are doubtful; see the notes after them.", "values": {"electron_mass_mₑ": 2.0, "electron_masses_by_direction_mₑ": {"at 10° from [101]": 0.87, "at 10° from the normal to the ac plane": 3.6, "at 12° from [10−1]": 11}, "electron_density_of_states_mass_mₑ": 3.3, "effective_density_of_conduction_states_at_300_K_per_cm3": 1.5e+20, "conduction_bottom_at": "zone-boundary point k = (0.5, 0, 0)", "distance_to_the_next_conduction_band_eV": 0.06, "hole_mass_mₑ": 3.3, "hole_masses_by_direction_mₑ": {"at 15° from [111]": 1.6, "at 8° from [1−11]": 3.6, "at 10° from [10−1]": "over 50"}, "hole_density_of_states_mass_mₑ": 5.7, "effective_density_of_valence_states_at_300_K_per_cm3": 3.4e+20, "valence_top_at": "zone-boundary point k = (0, 0, 0.5)", "distance_to_the_next_valence_band_eV": 0.19}, "structure": {"cell": {"a": 8.645, "b": 8.735, "c": 8.847, "alpha": 80.19, "beta": 84.98, "gamma": 67.22}, "sites": [["C", "2i", 0.0501, 0.0935, 0.1988], ["C", "2i", 0.1123, 0.1144, 0.3293], ["C", "2i", 0.1385, 0.099, 0.0596], ["C", "2i", 0.1672, 0.5716, 0.0989], ["C", "2i", 0.1698, 0.6041, 0.3494], ["C", "2i", 0.2549, 0.1194, 0.6172], ["C", "2i", 0.2595, 0.1471, 0.3244], ["C", "2i", 0.2837, 0.1315, 0.0506], ["C", "2i", 0.3022, 0.6203, 0.0605], ["C", "2i", 0.3061, 0.6542, 0.3227], ["C", "2i", 0.3197, 0.172, 0.4636], ["C", "2i", 0.3432, 0.1607, 0.1802], ["C", "2i", 0.3634, 0.7026, 0.454], ["C", "2i", 0.3729, 0.6628, 0.1735], ["H", "2i", 0.0675, 0.9245, 0.7947], ["H", "2i", 0.0428, 0.1104, 0.4369], ["H", "2i", 0.1059, 0.4579, 0.7464], ["H", "2i", 0.0924, 0.0807, 0.9568], ["H", "2i", 0.1371, 0.2149, 0.6496], ["H", "2i", 0.1107, 0.5379, 0.0117], ["H", "2i", 0.1146, 0.5974, 0.4641], ["H", "2i", 0.2168, 0.5654, 0.6984], ["H", "2i", 0.2345, 0.004, 0.6161], ["H", "2i", 0.3454, 0.0954, 0.7051], ["H", "2i", 0.3521, 0.1391, 0.943], ["H", "2i", 0.3497, 0.6267, 0.9433], ["H", "2i", 0.4028, 0.3204, 0.6515], ["H", "2i", 0.4766, 0.7034, 0.1431], ["H", "2i", 0.4956, 0.2281, 0.2645], ["O", "2i", 0.2206, 0.4558, 0.7489], ["O", "2i", 0.2795, 0.7244, 0.5748], ["O", "2i", 0.4795, 0.2003, 0.1626], ["N", "2i", 0.1006, 0.5642, 0.241], ["N", "2i", 0.4338, 0.2364, 0.443], ["N", "2i", 0.4902, 0.2722, 0.5669]], "relaxed_in": "r²SCAN+rVV10", "starting_structure": "a measured one from the Crystallography Open Database"}, "ground_state": {"method": "r²SCAN+rVV10", "program": "dft", "energy_above_hull_meV_per_atom": 205, "magnetic_order": "none"}, "notes_on_the_results": {"notes": ["The valence band comes within 0.02 eV of its top at the zone-boundary point k = (0.5, 0, 0) too.", "Holes, whose edge lies at the zone-boundary point k = (0, 0, 0.5): 1.57 mₑ at 15° from [111], 3.63 at 8° from [1−11] and 180 at 10° from [10−1], with a harmonic mean of 3.26. Their band comes within 0.02 eV of that edge at the zone-boundary point k = (0.5, 0, 0), where the gap counts as direct. Their density-of-states mass, with all bands and valleys, is 5.66 mₑ. At the edge's own wavevector, the next band lies 0.31 eV lower. Among the states within 0.1 eV of the edge, that vertical distance falls to about 0.19 eV.", "The remaining notes are on the crystal's structure and ground state.", "Its volume ends 9% smaller than in the measured structure from which it began. The calculation leaves out thermal and zero-point expansion."], "on_the_method": {"known_error": "We have no test on crystals of molecules or on bands as narrow as its holes', whose masses depend strongly on the functional, and whose real carriers often hop as small polarons."}}, "run_times": {"this_property": ["r²SCAN+rVV10 single point with band energies, 6 runs (70 atoms, 3×3×3 k-mesh): from 13 s (bands at 1 k-point) to 2.0 min (bands at 320 k-points) on 16 vCPUs (Intel Xeon), summing to 6.8 min.", "BoltzTraP2, band interpolation and Boltzmann transport (70 atoms, 4 bands, 577 irreducible k-points): 4 s on 4 vCPUs (AMD EPYC).", "Together these used 1.8 vCPU-hours."]}}